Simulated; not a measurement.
{"formula": "Mg4ZnGa5", "space_group": "P4/mmm", "property": "plasma frequency and Fermi velocity", "method": {"name": "r²SCAN", "program": "The DFT code and BoltzTraP2 26.3.1", "known_error": "In our tests on 28 metals, its plasma frequencies missed the measured ones by 13% in the median and were mostly too high, most of all in the magnets Fe and FeSn, at 1.7 and 2.6 times the measured."}, "notes": ["BoltzTraP2 interpolated the bands from 4914 irreducible k-points. The sums over the Fermi surface are at 300 K, without spin–orbit coupling. The plasma frequency is Drude's, unscreened. All electrons are taken to have one mean free path λ, which isn't calculated. Correlations that make electrons heavier are left out."], "caution": "The crystal's structure or ground state is in some doubt; see the notes after the results.", "values": {"plasma_frequency_eV": 9.24, "rms_fermi_velocity_1e5_m_per_s": 13.5, "resistivity_times_mean_free_path_1e-16_ohm_m2": 8.14, "lowest_plasma_frequency_eV": 7.97, "highest_plasma_frequency_eV": 9.81, "resistivity_times_mean_free_path_along_best_axis_1e-16_ohm_m2": 7.37, "resistivity_times_mean_free_path_along_worst_axis_1e-16_ohm_m2": 10.3}, "structure": {"cell": {"a": 3.426, "c": 15.553}, "sites": [["Mg", "2g", 0, 0, 0.1893], ["Mg", "2g", 0, 0, 0.3968], ["Zn", "1a", 0, 0, 0], ["Ga", "1d", 0.5, 0.5, 0.5], ["Ga", "2h", 0.5, 0.5, 0.0864], ["Ga", "2h", 0.5, 0.5, 0.2937]], "relaxed_in": "r²SCAN", "starting_structure": "a calculated one from the Alexandria database"}, "ground_state": {"method": "r²SCAN", "program": "dft", "energy_above_hull_meV_per_atom": 99, "magnetic_order": "none"}, "notes_on_the_results": {"notes": ["The plasma frequency is 9.81 eV in the ab plane and 7.97 along c, with a root mean square of 9.24. On their own k-mesh, these sums have 0.33 states per eV and atom at the Fermi level.", "The resistivity times λ is 7.37 × 10⁻¹⁶ Ω m² in the ab plane and 10.3 along c, with a harmonic mean of 8.14.", "The remaining notes are on the crystal's structure and ground state.", "Started from a learned potential's guess instead, DFT relaxes the crystal into another form, with space group P4/mmm and 17.88 Å³ per atom, which is 10 meV per atom lower, and which the energy above the hull doesn't count."]}, "run_times": {"this_property": ["r²SCAN single point with band energies (10 atoms, 256 k-points, bands at 56 k-points): 17 s on 4 vCPUs (AMD EPYC).", "r²SCAN single point with band energies, 14 runs (10 atoms, 256 k-points): from 10 s (bands at 275 k-points) to 25 s (bands at 1,228 k-points) on 16 vCPUs (AMD EPYC), summing to 3.8 min.", "BoltzTraP2, band interpolation and Boltzmann transport, 5 runs (10 atoms, 13 bands): from 16 s (128 irreducible k-points) to 38 s (1,810 irreducible k-points) on 4 vCPUs (AMD EPYC), summing to 1.9 min.", "BoltzTraP2, band interpolation and Boltzmann transport (10 atoms, 13 bands, 4,914 irreducible k-points): 1.8 min on 32 vCPUs (AMD EPYC).", "Together these used 2.1 vCPU-hours."]}}